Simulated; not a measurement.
{"material": "Two layers of MoSe₂, parallel, at −4% biaxial strain", "series": ["Two layers of MoSe₂, parallel: the biaxial strain changes"], "method": "Plane-wave PAW DFT in VASP, with static nuclei and a dipole correction, for a free-standing stack. It's relaxed in r²SCAN+rVV10 at 380 eV and 12×12 k-points, and again in each of rev-vdW-DF2, optB86b-vdW and LDA, on that method's own lattice. The lattice is the lone layer's, with the stated strain (positive is tensile). HSE06-D3(BJ) gives single points on the r²SCAN+rVV10 structures, at 350 eV and 9×9 k-points. Levels are generalised Kohn–Sham ones, on the mesh and the lines of symmetry, or for HSE06 on its mesh and at the main method's edges and valleys. Spin–orbit coupling is left out unless it's named, and starts with spin were tried in r²SCAN+rVV10. Each layer's type of structure is assumed, and it may never have been made in that form. The whole upper layer is shifted along the cell's long diagonal, and at each shift only its mean place in the plane is held. Each stacking keeps its symmetry, which in the hollows is threefold. Barriers and stresses are read from a Fourier series through those energies and slopes. Real bilayers switch by moving their walls, so the barrier gives no coercive field. The FFT grids are set by hand, so that compared runs share them, and VASP warns wherever one is under its accurate size.", "definitions": "In the eclipsed stacking the facing anions lie over each other, and the hollow ones are a third and two thirds of the cell's long diagonal from it. A stacking's letters are its planes' sites from the bottom, with capitals for the anions and a space between layers. Two layers are parallel if the sites run the same way from the first plane of each to its second. The binding energy is against the layers alone on the same lattice, per area of one interface, and a spacing is between the facing planes of atoms. The potential's step is the electrostatic potential in the vacuum above less that below, and so is positive where the dipole points up. An electron's vacuum level is that much higher below than above. The polarisation is the dipole per area, which is ε₀ times the step. The moved electrons are those that cross the middle of a gap as the layers are put together.", "known_errors": ["Against measurements, r²SCAN+rVV10's mean absolute error, as a share of their mean, is 16% for the steps of BN's and four dichalcogenides' parallel stacks of 2 to 6 layers (chiefly Wang et al., arXiv:2108.07659, and Cao et al., arXiv:2407.20303; 14 values, mostly too low; 18% in changes between like cases, with 13 of 16 the right way; mark met); 2.8% for a BN bilayer's steps up to 1.7 GPa (arXiv:2609.30491; 5 values, mostly too high; 13% in changes between like cases, with 10 of 10 the right way; mark met); 6% for the splittings at K between the layers of WSe₂ (2 values; 36% in changes between like cases, with 1 of 1 the right way; mark met); 7% for bilayers' shear modes (10 values, mostly too low; 29% in changes between like cases, with 4 of 4 the right way; mark met); 6% for their breathing modes (7 values, mostly too low; 48% in changes between like cases, with 5 of 5 the right way; mark met); 51% for a shear wall's width in WS₂ (Weston et al., arXiv:1911.12664, who don't define it; 1 value, too high; mark missed); 0.3% for hexagonal layers' lattice constants, against their bulk crystals' (11 values, mostly too high; 2.2% in changes between like cases, with 53 of 53 the right way; mark met); 1.6% for the distances between layers' middles, against their bulk crystals' (13 values, mostly too high; 3.4% in changes between like cases, with 67 of 67 the right way; mark met). The marks are our own, and were set beforehand.", "Barriers and binding energies weren't checked against measurements. In an early sample of these bilayers, the bridge's energy differs from the RPA's by 6% (40 cases, and 30% at worst) in r²SCAN+rVV10, and by 77% (40 cases, mostly above, and 124% at worst) in HSE06-D3(BJ). Neither the RPA nor HSE06-D3(BJ) has its own spacings, on which that energy depends steeply.", "The LDA has no long-range dispersion. Its binding energies in an early sample of bilayers differ from r²SCAN+rVV10's by 34% (144 cases, mostly below, and 50% at worst).", "In an early sample, Quantum ESPRESSO differs from VASP by 7% (47 cases, mostly below, and at worst −9.9 against +1.9 mV) in the step, and 11% (56 cases, mostly below, and 18% at worst) in the bridge's energy. Each such percentage is the sum of the differences' sizes over the sum of the values'. A later case can differ by more than the sample's worst.", "A Janus layer's own step differs between the codes through Quantum ESPRESSO's potentials, which were made for PBE. In one MoSSe layer its step is 11% under VASP's with PseudoDojo's and 5% over with SG15's, while harder potentials move VASP's by under 2%.", "Band edges and gaps weren't checked against measurements. These methods' gaps, HSE06's included, are usually under a free layer's quasiparticle gap."], "layers_from_the_bottom": [{"layer": "MoSe₂", "structure": "trigonal prismatic (H)", "r²SCAN+rVV10": {"own_lattice_constant_A": 3.302, "strain_percent": -4.0, "size_of_its_own_step_V": 0.0}}], "symmetry": "The two hollow stackings are each other's mirror images, with the same energy and opposite dipoles. So only the first is listed, and the bridge and the eclipsed stacking have no vertical dipole.", "lattice_constant_A": {"r²SCAN+rVV10": 3.17, "rev-vdW-DF2": 3.162, "optB86b-vdW": 3.159, "LDA": 3.114}, "binding_energy_in_the_lower_hollow_meV_per_A2": {"r²SCAN+rVV10": 22.13, "LDA": 12.2}, "stackings": {"first hollow": {"sites": "AbA BcB", "spacing_A": {"r²SCAN+rVV10": 3.329, "rev-vdW-DF2": 3.233, "optB86b-vdW": 3.247, "LDA": 3.14}, "potential's_step_mV": {"r²SCAN+rVV10": -34.6, "rev-vdW-DF2": -37.9, "optB86b-vdW": -35.9, "LDA": -47.0, "HSE06-D3(BJ)": -33.2}, "upward_force_left_on_the_upper_layer_eV_per_A_per_cell": {"HSE06-D3(BJ)": -0.159}, "electrons_moved_up_1e12_per_cm2": {"r²SCAN+rVV10": [0.99]}, "rise_of_the_mean_potential_at_the_atoms_between_the_layers_mV": {"r²SCAN+rVV10": -32.2, "rev-vdW-DF2": -34.9, "rev-vdW-DF2 with spin–orbit coupling": -35.0, "optB86b-vdW": -32.9, "LDA": -42.6, "HSE06": -31.3}, "shear_mode_of_rigid_layers_per_cm": {"r²SCAN+rVV10": 15.3, "optB86b-vdW": 16.3, "LDA": 18.3}, "breathing_mode_of_rigid_layers_per_cm": {"r²SCAN+rVV10": 28.0, "rev-vdW-DF2": 28.8, "optB86b-vdW": 28.4, "LDA": 28.2}, "gap_eV": {"r²SCAN+rVV10": 1.346, "rev-vdW-DF2": 1.112, "rev-vdW-DF2 with spin–orbit coupling": 1.015, "optB86b-vdW": 1.119, "LDA": 1.098, "HSE06": 1.72}, "valence_and_conduction_edges_against_the_vacuum_above_eV": {"r²SCAN+rVV10": [-5.408, -4.062], "rev-vdW-DF2": [-5.371, -4.26], "rev-vdW-DF2 with spin–orbit coupling": [-5.281, -4.267], "optB86b-vdW": [-5.319, -4.2], "LDA": [-5.412, -4.314], "HSE06": [-5.568, -3.848]}, "their_places": {"r²SCAN+rVV10": ["K, with 0% and 100% on the layers from the bottom", "0.56 of the way from Γ to K, with 55% and 45% on the layers from the bottom"], "rev-vdW-DF2 with spin–orbit coupling": ["K, with 1% and 99% on the layers from the bottom", "0.56 of the way from Γ to K, with 55% and 45% on the layers from the bottom"], "HSE06": ["K, with 0% and 100% on the layers from the bottom", "0.56 of the way from Γ to K, with 55% and 45% on the layers from the bottom"]}, "splitting_of_the_top_two_filled_levels_at_K_meV": {"r²SCAN+rVV10": 37.0, "rev-vdW-DF2": 41.0, "rev-vdW-DF2 with spin–orbit coupling": 42.0, "optB86b-vdW": 39.0, "LDA": 52.0, "HSE06": 37.0}}, "bridge": {"sites": "midway between the hollows", "energy_over_the_first_hollow_meV_per_cell": {"r²SCAN+rVV10": 12.37, "LDA": 15.9, "HSE06-D3(BJ)": 26.44}, "spacing_A": {"r²SCAN+rVV10": 3.43, "LDA": 3.276}, "upward_force_left_on_the_upper_layer_eV_per_A_per_cell": {"HSE06-D3(BJ)": -0.149}}, "eclipsed": {"sites": "AbA AbA", "energy_over_the_first_hollow_meV_per_cell": {"r²SCAN+rVV10": 61.41, "LDA": 60.04, "HSE06-D3(BJ)": 123.29}, "spacing_A": {"r²SCAN+rVV10": 3.877, "rev-vdW-DF2": 3.788, "optB86b-vdW": 3.794, "LDA": 3.822}, "upward_force_left_on_the_upper_layer_eV_per_A_per_cell": {"HSE06-D3(BJ)": -0.121}}}, "sliding_between_the_hollows": {"change_in_the_step_from_the_first_to_the_second_mV": {"r²SCAN+rVV10": 69.2, "rev-vdW-DF2": 75.9, "optB86b-vdW": 71.8, "LDA": 94.1, "HSE06-D3(BJ)": 66.3}, "half_the_change_in_polarisation_pC_per_m": {"r²SCAN+rVV10": 0.306, "rev-vdW-DF2": 0.336, "optB86b-vdW": 0.318, "LDA": 0.416, "HSE06-D3(BJ)": 0.294}, "methods_agree_on_that_change's_sign": "yes", "barrier_from_the_lower_hollow_meV_per_cell": {"r²SCAN+rVV10": 12.37, "LDA": 15.9}, "barrier_from_the_lower_hollow_meV_per_A2": {"r²SCAN+rVV10": 1.422, "LDA": 1.892}, "largest_shear_stress_out_of_the_lower_hollow_MPa": {"r²SCAN+rVV10": 393.0, "LDA": 537.0}}, "lone_wall_between_opposite_domains": {"model": "These are worked out from each method's sliding curve and the layer's stiffness, by the continuum Frenkel–Kontorova model of two flat sheets that share the strain, and not from a cell with a wall in it. A shear wall runs along the slip, and a tensile one across it. The width is the slip over its steepest gradient.", "layer's_C11_and_C12_N_per_m": {"r²SCAN+rVV10": [162.5, 34.4], "rev-vdW-DF2": [157.4, 31.5], "optB86b-vdW": [158.5, 31.7], "LDA": [169.9, 32.4]}, "shear_wall's_energy_eV_per_nm": {"r²SCAN+rVV10": 0.923, "optB86b-vdW": 0.962, "LDA": 1.091}, "shear_wall's_width_nm": {"r²SCAN+rVV10": 4.85, "optB86b-vdW": 4.57, "LDA": 4.28}, "tensile_wall's_energy_eV_per_nm": {"r²SCAN+rVV10": 1.47, "optB86b-vdW": 1.522, "LDA": 1.716}, "tensile_wall's_width_nm": {"r²SCAN+rVV10": 7.73, "optB86b-vdW": 7.23, "LDA": 6.73}}, "r²SCAN+rVV10_along_the_long_diagonal": {"shift_from_the_eclipsed_stacking_A": [0.0, 0.915, 1.83, 2.288, 2.745], "energy_meV_per_cell": [61.41, 37.52, 0.0, 7.07, 12.37], "spacing_A": [3.877, 3.635, 3.329, 3.382, 3.43], "potential's_step_mV": [0.0, -5.8, -34.6, -22.1, 0.0]}, "r²SCAN+rVV10_structure_in_the_first_hollow": {"cell_A": [[2.7454, -1.5851, 0.0], [2.7454, 1.5851, 0.0], [0.0, 0.0, 25.0]], "fractional_positions": {"Se": "0.0000 0.0000 0.2967; 0.0000 0.0000 0.4334; 0.3333 0.3333 0.5666; 0.3333 0.3333 0.7033", "Mo": "0.3333 0.3333 0.3650; 0.6667 0.6667 0.6350"}}, "run_times": ["r²SCAN+rVV10 relaxation in VASP, 8 runs (3 to 6 atoms): 43 to 367 s each on 8 vCPUs (AMD EPYC).", "r²SCAN+rVV10 relaxation in VASP, 4 runs (6 atoms): 204 to 359 s each on 16 vCPUs (AMD EPYC, Intel Xeon).", "r²SCAN+rVV10 single point and bands in VASP (6 atoms): 124 s on 16 vCPUs (AMD EPYC).", "r²SCAN+rVV10 single points in VASP (6 atoms): 390 s on 8 vCPUs (AMD EPYC).", "rev-vdW-DF2 relaxation in VASP, 10 runs (3 to 6 atoms): 39 to 307 s each on 8 vCPUs (AMD EPYC, Intel Xeon).", "rev-vdW-DF2 single point and bands in VASP (6 atoms): 63 s on 8 vCPUs (AMD EPYC).", "rev-vdW-DF2 single point and bands with spin–orbit coupling in VASP (6 atoms): 248 s on 16 vCPUs (AMD EPYC).", "rev-vdW-DF2 single points in VASP (6 atoms): 226 s on 8 vCPUs (AMD EPYC).", "optB86b-vdW relaxation in VASP, 10 runs (3 to 6 atoms): 52 to 290 s each on 8 vCPUs (AMD EPYC, Intel Xeon).", "optB86b-vdW single point and bands in VASP (6 atoms): 112 s on 8 vCPUs (AMD EPYC).", "optB86b-vdW single points in VASP (6 atoms): 169 s on 8 vCPUs (AMD EPYC).", "LDA relaxation in VASP, 10 runs (3 to 6 atoms): 21 to 191 s each on 8 vCPUs (AMD EPYC, Intel Xeon).", "LDA single point and bands in VASP (6 atoms): 104 s on 8 vCPUs (AMD EPYC).", "LDA single points in VASP (6 atoms): 270 s on 8 vCPUs (AMD EPYC).", "HSE06-D3(BJ) single point in VASP, 3 runs (6 atoms): 518 to 1,132 s each on 32 vCPUs (AMD EPYC, Intel Xeon).", "r²SCAN+rVV10 single points with spin in VASP (6 atoms): 439 s on 8 vCPUs (AMD EPYC).", "r²SCAN+rVV10 single points of the layers, together and alone, in VASP (6 atoms): 153 s on 8 vCPUs (Intel Xeon)."]}